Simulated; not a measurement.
{"material": "amorphous SiO₂/largely crystalline HfO₂ with an oxide layer of 50% Cs and 50% Hg", "family": "dipole layers between amorphous silica and largely crystalline hafnia", "design": {"dopant": "Hg", "codopant": "Cs", "share": 50}, "added_cations_1e14_per_cm2": {"Cs": 3.63, "Hg": 3.63}, "method": "Learned potentials made this structure. NEP89 quenched the two films, and PET-MAD relaxed them, and then, with every mass set to 25 u, melted the middle of the stack at 5000 K, held it at 3200 K for 4.5 ps, cooled it to 1400 K in 9 ps and then to 100 K, and relaxed it. r²SCAN at 500 eV (PAW, Γ point, dipole correction) then relaxed it for up to 12 steps, towards 0.12 eV/Å. Atoms tagged 0 stayed where the potentials put them, and those tagged 2 moved as one body. The undoped stacks' and crystalline oxides' values were calculated beforehand in the DFT code, with the same PAW files. A threshold shift is the vacuum step of a blank, which is the same stack with a layer of HfO₂, less this stack's.", "check_against_measurements": "This method missed its check: for six elements, differences between mean shifts were 0.32 V off, where 0.25 was allowed and predicting no change gives 0.44. That supports a large change's direction, and not its size. The other quantities are unchecked. No measured shift was compared for Cs. No measured shift was compared for Hg.", "limits": "There is no silicon channel, gate metal or fixed charge, and the layer was put at the interface by hand. The potentials have no explicit long-range electrostatics. PET-MAD's energies favour large dipoles more than r²SCAN's do, so it probably exaggerates differences between layers. The slab's free faces can set its gap. The melt's height is fixed by an assumed volume for each oxide, which the added thickness mostly repeats.", "note": "This is one small glass. Its step scatters from glass to glass by 0.6 to 1.2 V, depending on the layer, so only the mean of many is a prediction. A state's shares are as the DFT code divides it among the atoms, and another division would give other shares.", "zero_of_the_shifts": "The blank only adds HfO₂ to HfO₂, which should shift nothing, yet its vacuum step lies 0.26 ± 0.05 V from that of the stack with no layer, for an unknown cause. So the zero of these shifts is unsure by about that much, and those from the blank were mostly more negative than the measured ones.", "threshold_shift_of_all_cells_V": {"mean": -1.656, "standard_error": 0.107, "cells": 99, "mean_from_the_stack_with_no_layer": -1.392}, "left_out_of_the_mean_because": "the gap was under 0.2 eV", "r2SCAN": {"vacuum_step_hafnia_less_silica_eV": -0.883, "slab_gap_eV": 0.011, "highest_filled_state_shares": {"O": 0.92, "Si": 0.0, "Hf": 0.03, "Hg": 0.04, "Cs": 0.0}, "lowest_empty_state_shares": {"O": 0.9, "Si": 0.01, "Hf": 0.02, "Hg": 0.05, "Cs": 0.02}, "threshold_shift_V": -1.116, "largest_force_left_eV_per_angstrom": 0.086, "dopants": {"Cs": {"effective_coordination_number": 4.65, "oxygen_bond_angstrom": 3.108, "share_of_its_oxygens_on_Si": 0.47, "share_of_its_oxygens_on_Hf": 0.53}, "Hg": {"effective_coordination_number": 4.17, "oxygen_bond_angstrom": 2.446, "share_of_its_oxygens_on_Si": 0.5, "share_of_its_oxygens_on_Hf": 0.5}}, "Si_O_Si_bridges": 47, "oxygens_on_one_Si": 3, "O_O_bonds": 0}, "structure_from_the_learned_potentials": {"cell_angstrom": [10.5, 10.5, 30.0], "elements": "O O O O Si O O Si O O O Si O O Si O O Si O O O O O O O O O O Si O Si O Si O O Si O Si O O O O Si O Si O O Si O O Si Si Si O O Si O O O O O Si Si O Si Si O Si Si Si O O O O O O O O O O O Hf Hf O Hf Hf O O O O O O O O O O O O O Hf O Hf O Hf O O O Hf O O O O Hf O O O O O Hf O Hf O Hf Hf Hf Hf Hf Hf Hf Hf O O O Hf Hf O O Hf O O O Hf O Hf Hg O Hg O O Hg Cs O Hg Cs O Cs Cs O", "tags": "10111101010011110011001101001001100010001001010101010111000000010100100111211111222121211122212122222212121112221111221211211111212212222222111211111111111111", "positions_angstrom": [[1.246, 1.891, 10.022], [8.316, 8.392, 5.578], [5.47, 3.853, 11.594], [1.94, 0.652, 12.253], [1.674, 2.098, 11.57], [9.894, 5.632, 12.994], [6.318, 6.711, 5.399], [4.25, 3.558, 10.627], [1.421, 1.264, 5.653], [6.251, 0.534, 10.502], [6.534, 1.057, 6.078], [5.37, 5.598, 6.091], [3.906, 9.994, 10.245], [4.067, 4.928, 9.703], [8.798, 9.086, 11.613], [0.275, 2.733, 12.121], [9.181, 1.003, 5.719], [1.27, 0.757, 8.95], [7.745, 10.051, 12.419], [8.652, 1.402, 10.974], [0.269, 9.429, 5.854], [5.67, 9.144, 5.886], [8.64, 7.676, 12.316], [3.28, 7.516, 9.23], [2.613, 5.385, 7.694], [7.144, 5.579, 12.325], [7.86, 4.992, 8.255], [8.038, 2.604, 7.436], [6.74, 3.892, 12.708], [3.978, 0.631, 5.854], [2.709, 4.539, 6.31], [9.097, 5.973, 10.394], [2.75, 8.873, 10.031], [3.137, 3.019, 6.607], [5.168, 0.045, 8.151], [8.206, 8.943, 8.478], [1.453, 9.694, 9.439], [0.126, 0.5, 6.237], [1.202, 4.577, 5.718], [2.591, 0.856, 8.023], [2.897, 3.185, 11.563], [9.595, 8.329, 7.9], [6.825, 8.054, 6.16], [6.416, 4.069, 14.257], [2.78, 1.459, 6.522], [4.426, 2.191, 9.715], [8.992, 4.563, 5.916], [8.645, 6.074, 12.018], [10.44, 6.802, 5.925], [8.371, 3.6, 12.229], [10.389, 5.257, 6.398], [1.328, 9.59, 12.457], [3.793, 6.082, 8.535], [10.306, 9.654, 11.818], [9.553, 3.535, 9.824], [7.244, 0.948, 11.712], [3.939, 5.173, 5.422], [8.042, 10.459, 7.913], [7.034, 8.044, 7.789], [0.086, 0.824, 7.849], [4.993, 6.322, 7.492], [9.786, 8.22, 6.284], [7.77, 4.099, 6.906], [8.317, 8.975, 10.065], [9.235, 4.966, 9.125], [4.909, 0.62, 9.641], [6.305, 4.276, 6.247], [5.329, 0.082, 6.528], [9.359, 2.821, 11.254], [7.97, 1.132, 6.801], [10.423, 5.112, 8.033], [2.244, 8.521, 11.542], [2.193, 1.66, 18.928], [9.896, 3.524, 20.955], [5.802, 7.092, 24.547], [7.237, 6.984, 20.855], [7.202, 3.552, 20.689], [4.725, 1.792, 18.966], [4.674, 0.118, 21.011], [1.988, 0.108, 20.878], [8.565, 1.841, 22.784], [1.845, 8.838, 24.173], [4.431, 0.089, 23.074], [2.246, 5.393, 18.928], [9.679, 3.591, 23.074], [6.012, 5.297, 20.422], [5.843, 5.336, 22.591], [10.406, 2.892, 15.774], [9.964, 5.363, 19.012], [7.252, 8.329, 18.711], [8.244, 7.087, 24.599], [2.992, 0.089, 24.597], [3.316, 5.339, 22.785], [4.731, 5.307, 18.841], [0.552, 7.091, 24.545], [4.674, 3.63, 20.9], [5.802, 3.588, 24.548], [0.594, 8.837, 22.588], [2.993, 3.588, 24.601], [1.844, 5.338, 24.173], [8.244, 0.088, 24.597], [7.097, 8.838, 24.174], [4.639, 8.937, 18.99], [1.845, 1.837, 24.173], [9.94, 7.117, 20.97], [0.593, 5.339, 22.587], [10.008, 0.174, 20.919], [0.746, 8.916, 20.44], [4.672, 7.044, 20.835], [3.316, 1.84, 22.784], [8.567, 8.838, 22.784], [8.564, 5.34, 22.783], [8.618, 7.02, 19.388], [7.091, 10.493, 20.587], [3.268, 7.368, 16.973], [2.843, 3.404, 17.141], [8.243, 3.59, 24.6], [5.843, 1.831, 22.591], [1.259, 2.256, 17.106], [0.592, 1.83, 22.589], [0.892, 5.391, 20.438], [7.489, 5.289, 18.856], [7.095, 1.837, 24.175], [3.433, 0.08, 19.461], [3.345, 7.164, 19.041], [8.706, 3.627, 19.305], [0.793, 1.82, 20.473], [3.415, 3.668, 19.117], [4.43, 3.59, 23.077], [6.146, 1.769, 20.415], [2.993, 7.088, 24.598], [5.844, 8.837, 22.59], [1.945, 3.574, 20.606], [9.681, 0.09, 23.072], [7.096, 5.339, 24.175], [3.316, 8.839, 22.784], [0.552, 3.591, 24.543], [4.431, 7.091, 23.074], [5.803, 0.09, 24.546], [0.552, 0.089, 24.545], [10.314, 2.354, 18.653], [6.106, 8.74, 20.375], [1.753, 0.562, 16.288], [9.681, 7.09, 23.072], [4.802, 9.216, 13.826], [9.852, 8.736, 18.908], [2.532, 9.162, 16.38], [2.145, 9.006, 18.936], [6.635, 1.972, 12.762], [8.65, 0.006, 18.831], [5.195, 2.02, 15.699], [7.642, 1.897, 18.798], [9.933, 4.198, 14.388], [9.557, 10.451, 15.049], [1.918, 7.176, 20.607], [2.336, 6.276, 13.74], [6.054, 6.251, 16.174], [1.351, 9.09, 13.945]]}, "structure_after_r2SCAN": {"cell_angstrom": [10.5, 10.5, 30.0], "elements": "O O O O Si O O Si O O O Si O O Si O O Si O O O O O O O O O O Si O Si O Si O O Si O Si O O O O Si O Si O O Si O O Si Si Si O O Si O O O O O Si Si O Si Si O Si Si Si O O O O O O O O O O O Hf Hf O Hf Hf O O O O O O O O O O O O O Hf O Hf O Hf O O O Hf O O O O Hf O O O O O Hf O Hf O Hf Hf Hf Hf Hf Hf Hf Hf O O O Hf Hf O O Hf O O O Hf O Hf Hg O Hg O O Hg Cs O Hg Cs O Cs Cs O", "tags": "10111101010011110011001101001001100010001001010101010111000000010100100111211111222121211122212122222212121112221111221211211111212212222222111211111111111111", "positions_angstrom": [[1.248, 1.883, 10.03], [8.316, 8.392, 5.578], [5.468, 3.857, 11.55], [1.927, 0.64, 12.258], [1.673, 2.088, 11.576], [9.868, 5.732, 12.949], [6.318, 6.711, 5.399], [4.228, 3.554, 10.599], [1.421, 1.264, 5.653], [6.224, 0.553, 10.512], [6.534, 1.057, 6.078], [5.37, 5.598, 6.091], [3.892, 9.999, 10.248], [4.055, 4.925, 9.7], [8.77, 9.108, 11.6], [0.269, 2.727, 12.117], [9.181, 1.003, 5.719], [1.27, 0.757, 8.95], [7.753, 10.106, 12.414], [8.654, 1.424, 10.925], [0.269, 9.429, 5.854], [5.67, 9.144, 5.886], [8.539, 7.711, 12.306], [3.278, 7.514, 9.234], [2.613, 5.385, 7.694], [7.103, 5.603, 12.32], [7.86, 4.992, 8.255], [8.038, 2.604, 7.436], [6.767, 3.876, 12.592], [3.978, 0.631, 5.854], [2.709, 4.539, 6.31], [9.056, 5.994, 10.374], [2.739, 8.869, 10.025], [3.137, 3.019, 6.607], [5.168, 0.045, 8.151], [8.206, 8.943, 8.478], [1.448, 9.693, 9.434], [0.126, 0.5, 6.237], [1.202, 4.577, 5.718], [2.591, 0.856, 8.023], [2.904, 3.165, 11.566], [9.595, 8.329, 7.9], [6.825, 8.054, 6.16], [6.516, 4.095, 14.176], [2.78, 1.459, 6.522], [4.41, 2.192, 9.692], [8.992, 4.563, 5.916], [8.613, 6.119, 11.977], [10.44, 6.802, 5.925], [8.383, 3.677, 12.1], [10.389, 5.257, 6.398], [1.303, 9.585, 12.436], [3.793, 6.082, 8.535], [10.286, 9.647, 11.794], [9.613, 3.544, 9.794], [7.259, 0.974, 11.668], [3.939, 5.173, 5.422], [8.042, 10.459, 7.913], [7.034, 8.044, 7.789], [0.086, 0.824, 7.849], [4.993, 6.322, 7.492], [9.786, 8.22, 6.284], [7.77, 4.099, 6.906], [8.28, 8.991, 10.066], [9.235, 4.966, 9.125], [4.887, 0.622, 9.628], [6.305, 4.276, 6.247], [5.329, 0.082, 6.528], [9.392, 2.825, 11.204], [7.97, 1.132, 6.801], [10.423, 5.112, 8.033], [2.225, 8.524, 11.538], [2.218, 1.967, 18.498], [9.949, 3.883, 20.493], [5.834, 7.431, 24.091], [7.262, 7.349, 20.358], [7.25, 3.917, 20.251], [4.73, 2.119, 18.501], [4.719, 0.438, 20.534], [2.034, 0.408, 20.431], [8.596, 2.18, 22.329], [1.876, 9.177, 23.718], [4.462, 0.428, 22.618], [2.254, 5.732, 18.458], [9.71, 3.93, 22.618], [6.048, 5.633, 19.974], [5.874, 5.674, 22.135], [10.181, 2.825, 15.54], [9.99, 5.69, 18.538], [7.348, 8.774, 18.254], [8.275, 7.426, 24.144], [3.024, 0.428, 24.142], [3.347, 5.678, 22.33], [4.743, 5.642, 18.4], [0.583, 7.43, 24.09], [4.725, 3.942, 20.414], [5.834, 3.927, 24.093], [0.626, 9.176, 22.133], [3.024, 3.927, 24.146], [1.875, 5.677, 23.718], [8.275, 0.427, 24.142], [7.128, 9.176, 23.719], [4.698, 9.26, 18.528], [1.876, 2.175, 23.718], [9.973, 7.45, 20.489], [0.624, 5.678, 22.131], [10.042, 0.493, 20.435], [0.802, 9.212, 19.995], [4.714, 7.392, 20.373], [3.347, 2.179, 22.329], [8.598, 9.177, 22.329], [8.595, 5.679, 22.328], [8.665, 7.344, 18.926], [7.1, 10.858, 20.165], [3.415, 7.651, 16.545], [2.781, 3.723, 16.67], [8.275, 3.929, 24.145], [5.874, 2.17, 22.136], [1.283, 2.467, 16.704], [0.624, 2.169, 22.134], [0.912, 5.712, 19.988], [7.506, 5.642, 18.397], [7.127, 2.176, 23.72], [3.461, 0.4, 18.993], [3.399, 7.446, 18.635], [8.735, 3.963, 18.866], [0.836, 2.171, 20.048], [3.421, 4.002, 18.648], [4.461, 3.929, 22.622], [6.145, 2.169, 19.964], [3.024, 7.427, 24.143], [5.875, 9.175, 22.135], [1.997, 3.913, 20.142], [9.712, 0.428, 22.616], [7.127, 5.677, 23.72], [3.347, 9.178, 22.328], [0.584, 3.93, 24.087], [4.462, 7.43, 22.619], [5.834, 0.429, 24.091], [0.583, 0.428, 24.09], [10.324, 2.634, 18.27], [6.124, 9.089, 19.958], [1.92, 0.841, 15.863], [9.712, 7.428, 22.616], [4.807, 9.343, 13.388], [9.912, 9.058, 18.422], [2.65, 9.434, 15.942], [2.186, 9.298, 18.477], [6.686, 2.04, 12.709], [8.672, 0.355, 18.451], [5.202, 2.004, 15.488], [7.63, 2.246, 18.383], [9.878, 4.267, 14.276], [9.44, 10.411, 15.023], [1.966, 7.489, 20.18], [2.347, 6.28, 13.904], [6.134, 6.524, 15.758], [1.279, 9.079, 13.924]]}, "run_times": ["melt and quench of 2 cells with the learned potential PET-MAD, 64 runs (158 atoms): 2,548 to 8,130 s each on 4 vCPUs (AMD EPYC, Intel Xeon).", "r²SCAN relaxation, 119 runs (158 atoms): 164 to 1,508 s each on 16 vCPUs (AMD EPYC, Intel Xeon).", "HSE06 single point, 3 runs (158 atoms): 474 to 675 s each on 16 vCPUs (AMD EPYC)."]}